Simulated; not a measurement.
{"material": "amorphous Si₈₃N₁₀H₇ at 2.191 g/cm³", "nominal_atomic_percent": {"H": 7.0, "N": 10.0, "Si": 83.0}, "how_its_cells_were_made": "Learned potentials (NEPs) cooled 6 melts of about 106 atoms (starting temperature 2700 to 3400 K) at 6.9 to 470 K/ps, at the stated density. Of several coolings of each, the amorphous one of lowest energy was annealed by the learned potential PET-MAD. The amorphous ones were 4 from NEP89 and 2 from the NEP fitted to PBEsol. VASP, in r²SCAN+rVV10 without spin, then relaxed each glass's atoms at 0 K. Springs hindered gas molecules from forming while it was hot. The density is an input. So fast a quench leaves far more dangling bonds than a real film has, and the composition may really crystallise or unmix.", "cell": "Number 5 of 6. One cell's values scatter about the glass's.", "atoms_in_the_cell": {"H": 7, "N": 11, "Si": 88}, "structure": {"method": "A learned potential's quench, last relaxed in r²SCAN+rVV10 by our DFT code.", "cubic_cell_side_angstrom": 12.589, "positions_angstrom": {"H": [[2.63, 9.11, 9.53], [8.66, 1.83, 9.93], [6.61, 0.2, 9.48], [1.22, 3.81, 6.23], [8.7, 9.1, 4.62], [6.48, 2.6, 9.31], [5.58, 4.93, 4.98]], "N": [[10.31, 0.45, 6.03], [7.22, 6.19, 6.56], [5.65, 7.6, 4.63], [11.92, 10.74, 0.9], [8.07, 6.9, 3.46], [6.94, 9.55, 2.84], [8.15, 9.41, 10.93], [3.6, 11.06, 2.9], [11.43, 11.63, 3.7], [8.68, 11.61, 4.35], [9.6, 10.07, 2.28]], "Si": [[8.05, 5.13, 3.57], [11.42, 9.23, 0.07], [9.35, 8.49, 10.0], [8.72, 6.28, 9.62], [0.37, 11.42, 12.18], [1.22, 0.89, 0.29], [9.73, 2.97, 0.98], [12.26, 9.55, 8.42], [11.14, 10.0, 10.51], [11.1, 7.58, 5.06], [1.65, 6.12, 7.13], [7.97, 12.09, 0.19], [10.77, 9.55, 6.44], [12.1, 5.33, 1.12], [6.61, 7.84, 3.2], [9.76, 7.09, 3.04], [5.41, 6.56, 1.58], [0.51, 12.1, 3.89], [5.26, 8.11, 8.43], [8.67, 11.43, 8.5], [11.17, 3.67, 4.74], [4.82, 10.49, 8.43], [0.63, 2.77, 11.67], [9.57, 1.87, 5.28], [1.49, 8.16, 2.39], [11.14, 3.78, 9.57], [2.02, 10.33, 3.26], [2.32, 4.05, 8.33], [0.61, 2.59, 9.28], [7.54, 8.71, 12.4], [3.26, 11.46, 10.01], [3.02, 10.81, 6.92], [6.55, 10.3, 1.23], [0.78, 0.78, 5.85], [10.37, 4.6, 2.71], [10.56, 5.51, 6.16], [4.78, 1.07, 1.03], [1.87, 4.8, 1.71], [6.29, 6.79, 11.99], [0.84, 2.98, 5.04], [4.84, 2.72, 2.82], [5.89, 1.1, 4.23], [9.45, 2.32, 8.75], [5.71, 6.22, 5.74], [0.86, 7.44, 4.88], [6.71, 1.4, 12.34], [11.23, 3.9, 11.99], [7.19, 4.92, 10.88], [9.46, 0.65, 1.59], [2.97, 5.35, 10.33], [7.59, 3.57, 0.21], [3.76, 0.06, 3.7], [2.82, 8.61, 10.95], [0.15, 0.52, 8.13], [10.81, 5.82, 8.5], [3.8, 2.11, 7.57], [0.24, 7.43, 0.46], [3.23, 6.64, 2.54], [7.44, 7.3, 7.88], [8.92, 10.99, 10.84], [5.93, 1.51, 10.15], [1.22, 6.92, 10.89], [1.38, 11.16, 8.56], [8.27, 0.63, 3.68], [3.03, 0.39, 6.0], [1.76, 1.05, 2.56], [3.24, 1.76, 12.04], [2.69, 10.62, 12.17], [10.31, 11.58, 5.08], [2.61, 3.99, 12.19], [8.42, 10.11, 3.56], [2.41, 3.14, 3.24], [8.3, 4.97, 5.95], [3.89, 7.62, 4.66], [4.33, 11.24, 1.3], [3.7, 1.17, 9.79], [8.09, 2.82, 6.86], [4.57, 7.17, 10.48], [3.86, 6.9, 6.95], [6.03, 1.6, 6.65], [9.53, 8.64, 1.23], [6.51, 12.17, 7.96], [10.8, 11.32, 2.1], [2.35, 9.25, 5.26], [10.39, 0.36, 7.8], [8.88, 9.2, 7.77], [6.33, 4.41, 2.07], [0.15, 7.23, 8.77]]}}, "density": {"method": "It's an input.", "g_per_cm3": 2.19}, "pressure": {"method": "The static pressure at that density, in r²SCAN+rVV10 by our DFT code.", "known_error": "It was within 1.5 GPa of VASP's in 19 films. It depends on the quench, and isn't a prediction of a deposited film's stress.", "gpa": -2.0}, "thermal_conductivity": {"method": "Calculated by the harmonic theory of Allen and Feldman, in r²SCAN+rVV10 without spin, by our plane-wave PAW DFT code. That relaxed the cell's atoms again at its volume, to 0.003 eV/Å, and found its force constants by perturbation theory, at 500 eV and the k-point (¼, ¼, ¼). They were interpolated to 4×4×4 wavevectors. The long-ranged forces of the Born charges are left out in this cell, where the filled and empty levels at that k-point, which may be a defect's, lie within 0.5 eV, and the levels there are smeared by 0.05 eV. A mode's diffusivity sums its couplings to the others by the heat flux, and we gave that sum's delta function a Gaussian's standard deviation of 1.1 meV, which is four spacings of the lower half of the modes. The modes have Bose–Einstein statistics, and the structure is frozen at every temperature. Anharmonicity, the long free paths of sound waves, any electrons' heat and a film's interfaces are left out.", "known_error": "It failed its check, and can read far too low. For 17 films of silicon nitride, silicon and carbon at room temperature, it gave a median 0.7 of the measured value, and 0.4 to 1.0 for eight in ten. It told them apart no better than one constant does. Hydrogenated silicon came out at a third of the measured value, and a bulk diamond-like carbon at under a tenth. Three carbon films read 0.8 to 1.5 at room temperature, and 0.4 to 0.9 at 100 K.", "cautions": ["Some of these results are doubtful; see the notes after them."], "at_300_k_w_per_m_k": 0.684, "along_x_y_and_z_at_300_k_w_per_m_k": [0.696, 0.667, 0.689], "by_temperature_w_per_m_k": {"100 K": 0.416, "150 K": 0.543, "200 K": 0.615, "250 K": 0.658, "300 K": 0.684, "400 K": 0.713, "500 K": 0.728, "600 K": 0.736}, "notes_on_the_results": {"cautions": ["In this cell, halving or doubling the Gaussian changes the value at 300 K by 12%.", "In this cell, halving or doubling the Gaussian changes the value at 100 K by 19%."]}}, "run_times": ["r²SCAN+rVV10 relaxation, perturbation theory and Allen–Feldman sums in our DFT code (106 atoms): 1,547 s on 16 vCPUs (AMD EPYC)."]}